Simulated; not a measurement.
{"formula": "HfCo4B4", "space_group": "P4_2/n", "property": "electric field gradients and quadrupole couplings", "method": {"name": "r²SCAN", "program": "dft", "known_error": "In our tests on 74 crystals, none a known magnet or with a U, 83 quadrupole couplings lay typically 10% from the measured ones, but small ones can be far off, and in four salts with nearly degenerate d orbitals Fe's Mössbauer splittings were mostly 1.6 to 3 times too large."}, "notes": ["The gradients are for atoms at rest. Vzz is the tensor's principal value of largest size. A coupling is the size of eQVzz/h, for the isotope's tabulated quadrupole moment Q (Stone, IAEA, INDC(NDS)-0833, 2021).", "Spin–orbit coupling is left out, which can move the gradients at and beside Hf. In our tests it moved some heavy elements' by next to nothing, and Bi's in Bi₂Se₃ by over half.", "The gradients are those of the magnetic state, whose order, uneven filling of the orbitals or slight distortion can give a site a gradient or an asymmetry that the structure's symmetry forbids. Where it makes a site's atoms differ, the largest is given. An NQR line leaves out the hyperfine field of that order, which would split it.", "The remaining notes are on the crystal's structure and ground state.", "r²SCAN puts the magnetic metals Cr, Fe and Co too low in energy beside many of their compounds, so one that has been made can seem unstable, most of all where that element is among its competing phases.", "r²SCAN can give a metal moments that are too large, or that the real one lacks, and can choose the wrong order."], "caution": "Some of these results are doubtful; see the notes after them.", "structure": {"origin_choice": 2, "cell": {"a": 4.928, "c": 6.752}, "sites": [["Hf", "2a", 0.25, 0.25, 0.25], ["Co", "8g", 0.0011, 0.2225, 0.6164], ["B", "8g", 0.072, 0.7747, 0.0842]], "relaxed_in": "r²SCAN", "starting_structure": "a calculated one from the Alexandria database"}, "values": {"sites": {"Hf": {"Vzz_1e21_V_per_m2": -13.8, "asymmetry": 0.0, "isotope": "177Hf", "quadrupole_coupling_size_MHz": 1128, "highest_NQR_line_MHz": 242}, "Co": {"Vzz_1e21_V_per_m2": -2.54, "asymmetry": 0.48, "isotope": "59Co", "quadrupole_coupling_size_MHz": 25.8, "highest_NQR_line_MHz": 5.4}, "B": {"Vzz_1e21_V_per_m2": -0.81, "asymmetry": 0.81, "Vzz_axis": "at 40° to its shortest bond (to B)", "isotope": "11B", "quadrupole_coupling_size_MHz": 0.798, "highest_NQR_line_MHz": 0.441}}}, "ground_state": {"method": "r²SCAN", "program": "dft", "energy_above_hull_meV_per_atom": 51, "magnetic_order": "antiferromagnetic"}, "notes_on_the_results": {"notes": ["By Löwdin's projections, B's p orbital along the axis of Vzz holds 0.97 electrons, and the two across it 0.90 each on average. These counts move charge from anions to cations, so they compare only between sites with like neighbours, and to about 0.03 electron. In our tests an imbalance of under 0.2 electron followed the gradient poorly.", "At Hf and Co, a coarser mesh of k-points may change the gradient by up to a quarter, or by 0.04 × 10²¹ V/m² where it is small.", "Where the asymmetry is near 1, Vzz's sign and axis say little.", "The remaining notes are on the crystal's structure and ground state.", "The crystal's relaxation began in space group P4_2/nmc with 18 atoms in the primitive cell, and didn't keep that symmetry."]}, "run_times": {"this_property": ["r²SCAN single point with electric field gradients, 2 runs (36 atoms, spin-polarised): 39 s (144 k-points) and 83 s (432 k-points) on 16 vCPUs (AMD EPYC).", "r²SCAN single point (36 atoms, 245 k-points, spin-polarised): 62 s on 16 vCPUs (AMD EPYC).", "Together these used 49 vCPU-minutes."]}}